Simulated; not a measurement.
{"formula": "Tl2TeO3", "space_group": "P2_1/c", "property": "band gap under pressure", "method": {"name": "r²SCAN+rVV10, from cells of slightly less and more volume with the shape and atoms relaxed, at 0 K", "program": "dft", "known_error": "In our tests of r²SCAN on nine mostly stiff crystals without moments, the gap's dE/d ln V was on average 1.0 eV from the measured one and its dE/dP 7 meV per GPa, though a soft crystal's error per GPa can be many times that."}, "notes": ["Its molecules, chains or layers are only weakly bound to one another, so the modulus, and any slope per GPa, is rough.", "The slopes leave out spin–orbit coupling, which can change them.", "The remaining notes are on the crystal's structure and ground state.", "The gap in r²SCAN+rVV10 is typically 20 to 30% too narrow, by our tests."], "values": {"gap_slope_with_pressure_meV_per_GPa": -99.3, "gap_slope_with_log_volume_eV": 2.49, "least_direct_gap_slope_with_log_volume_eV": 2.83, "hydrostatic_bulk_modulus_GPa": 25.1}, "structure": {"cell": {"a": 8.877, "b": 4.824, "c": 11.693, "beta": 109.48}, "sites": [["Tl", "4e", 0.0044, 0.2348, 0.3854], ["Tl", "4e", 0.3079, 0.2305, 0.1884], ["Te", "4e", 0.3339, 0.7494, 0.4291], ["O", "4e", 0.1142, 0.7006, 0.3424], ["O", "4e", 0.3312, 0.1384, 0.4265], ["O", "4e", 0.4078, 0.6956, 0.2976]], "relaxed_in": "r²SCAN+rVV10", "starting_structure": "a calculated one from the Materials Cloud three-dimensional crystals database, as copied in the data set Massive Atomic Diversity"}, "ground_state": {"method": "r²SCAN+rVV10", "program": "dft", "energy_above_hull_meV_per_atom": 0, "band_gap_eV": 2.6, "band_gap_with_spin_orbit_eV": 2.5, "magnetic_order": "none"}, "notes_on_the_results": {"notes": ["With 2% less and more volume (steps of 0.02 in ln V), and the shape and atoms relaxed, the pressure changes by +0.55 and −0.45 GPa, which is a bulk modulus of 25.1 GPa. Each 1% of volume changes a by 0.32%, b by 0.17% and c by 0.55%, and the angles too.", "The r²SCAN+rVV10 gap changes by −50 meV when squeezed and by +49 meV when stretched, so dE/d ln V is 2.49 eV and dE/dP is −99.3 meV per GPa.", "The least direct gap changes by −57 meV when squeezed and by +57 meV when stretched, so its dE/d ln V is 2.83 eV and its dE/dP is −113.0 meV per GPa."]}, "run_times": {"this_property": ["r²SCAN+rVV10 relaxation in a fixed cell, 7 runs (24 atoms, 96 k-points): from 35 s (1 step) to 97 s (6 steps) on 16 vCPUs (Intel Xeon), summing to 7.2 min.", "r²SCAN+rVV10 single point with band energies, 3 runs (24 atoms): from 15 s (18 k-points, bands at 39 k-points) to 20 s (24 k-points, bands at 33 k-points) on 16 vCPUs (Intel Xeon), summing to 54 s.", "Together these used 2.1 vCPU-hours."]}}